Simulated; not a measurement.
{"formula": "NiSi", "space_group": "Pmmn", "property": "Bader charges", "method": {"name": "r²SCAN, with Bader's analysis of the density", "program": "our DFT code", "known_error": "In our tests on over 100 crystals, our DFT code's and VASP's mean charges of an element differed by 0.01 e in the median, and by about 0.3 e at most, in perchlorates, where our DFT code's match a calculation with all the electrons."}, "notes": ["A Bader charge is not an oxidation state: in a salt it's usually smaller, and in an alloy it also counts how the atoms share the space.", "Our own script averages the atoms' charges, and gives any maximum of the density on a bond between two like atoms of a non-metal or metalloid to those atoms.", "Electrons between the atoms, as in an electride, count as an atom's unless the density has a maximum there.", "The remaining notes are on the crystal's structure and ground state.", "The measured crystal that matches it was made under high pressure, and may be only metastable at normal pressure.", "A real form can lie above another if it is made at high pressure or temperature. DFT can also misrank two forms, as r²SCAN puts rutile above anatase, and hcp Co above bcc."], "structure": {"origin_choice": 2, "cell": {"a": 2.963, "b": 3.272, "c": 4.669}, "sites": [["Ni", "2a", 0.25, 0.25, 0.1569], ["Si", "2a", 0.25, 0.25, 0.6566]], "relaxed_in": "r²SCAN", "starting_structure": "a measured one from the Crystallography Open Database"}, "values": {"mean_charges_e": {"Ni": -0.43, "Si": 0.43}, "mean_basin_volumes_Å3": {"Ni": 11.5, "Si": 11.1}}, "ground_state": {"method": "r²SCAN", "program": "our DFT code", "energy_above_hull_meV_per_atom": 61, "magnetic_order": "none"}, "notes_on_the_results": {"notes": ["The remaining notes are on the crystal's structure and ground state.", "The crystal lies 61 meV per atom above another structure of this formula, a measured one (COD 2300558) in space group Pnma."]}, "run_times": {"this_property": ["Our DFT code, r²SCAN single point with Bader charges (4 atoms, 4,480 k-points): 23 s on 4 vCPUs (AMD EPYC)."]}}